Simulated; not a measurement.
{"formula": "VCrPd4", "space_group": "P4/mmm", "property": "plasma frequency and Fermi velocity", "method": {"name": "r²SCAN", "program": "The DFT code and BoltzTraP2 26.3.1", "known_error": "In our tests on 28 metals, its plasma frequencies missed the measured ones by 13% in the median and were mostly too high, most of all in the magnets Fe and FeSn, at 1.7 and 2.6 times the measured."}, "notes": ["BoltzTraP2 interpolated the bands from 3678 irreducible k-points. The sums over the Fermi surface are at 300 K, without spin–orbit coupling, averaged over magnetic domains. The plasma frequency is Drude's, unscreened. All electrons are taken to have one mean free path λ, which isn't calculated. Correlations that make electrons heavier are left out.", "These are the figures of the magnetic order that is given, and can change much with that order.", "The remaining notes are on the crystal's structure and ground state.", "r²SCAN puts the magnetic metals Cr, Fe and Co too low in energy beside many of their compounds, so one that has been made can seem unstable, most of all where that element is among its competing phases.", "r²SCAN can give a metal moments that are too large, or that the real one lacks, and can choose the wrong order."], "values": {"plasma_frequency_eV": 3.51, "rms_fermi_velocity_1e5_m_per_s": 2.75, "resistivity_times_mean_free_path_1e-16_ohm_m2": 13.4, "lowest_plasma_frequency_eV": 2.17, "highest_plasma_frequency_eV": 4.02, "resistivity_times_mean_free_path_along_best_axis_1e-16_ohm_m2": 10.6, "resistivity_times_mean_free_path_along_worst_axis_1e-16_ohm_m2": 28.2}, "structure": {"cell": {"a": 2.747, "c": 11.581}, "sites": [["V", "1a", 0, 0, 0], ["Cr", "1d", 0.5, 0.5, 0.5], ["Pd", "2g", 0, 0, 0.3403], ["Pd", "2h", 0.5, 0.5, 0.1612]], "relaxed_in": "r²SCAN", "starting_structure": "a calculated one from the Alexandria database"}, "ground_state": {"method": "r²SCAN", "program": "dft", "energy_above_hull_meV_per_atom": 17, "magnetic_order": "antiferromagnetic"}, "notes_on_the_results": {"notes": ["The plasma frequency is 4.02 eV in the ab plane and 2.17 along c, with a root mean square of 3.51. On their own k-mesh, these sums have 0.91 states per eV and atom at the Fermi level.", "The resistivity times λ is 10.6 × 10⁻¹⁶ Ω m² in the ab plane and 28.2 along c, with a harmonic mean of 13.4."]}, "run_times": {"this_property": ["r²SCAN single point with band energies, 22 runs (12 atoms, 486 k-points, spin-polarised): from 92 s (bands at 90 k-points) to 6.1 min (bands at 368 k-points) on 4 vCPUs (Intel Xeon), summing to 74 min.", "BoltzTraP2, band interpolation and Boltzmann transport, 4 runs (12 atoms, 24 bands): from 7 s (90 irreducible k-points) to 18 s (1,356 irreducible k-points) on 4 vCPUs (AMD EPYC), summing to 43 s.", "BoltzTraP2, band interpolation and Boltzmann transport (12 atoms, 24 bands, 3,678 irreducible k-points): 71 s on 32 vCPUs (AMD EPYC).", "Together these used 5.6 vCPU-hours."]}}